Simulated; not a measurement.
{"formula": "Mg3NF3", "space_group": "Pm-3m", "property": "quasiparticle band gap", "method": {"name": "G₀W₀ from r²SCAN, without phonons or spin–orbit coupling", "program": "dft", "known_error": "In our tests on 11 crystals to which it gave over 7 eV, G₀W₀ from r²SCAN missed the measured band gap by 0.45 eV on average and by up to 0.9, and was too wide in all five oxides and too narrow in three of four fluorides."}, "notes": ["Excitons absorb light below this gap: in our calculations on halides by 0.1 eV in a network with a narrow gap, as in PbI₂, and by 0.5 to 2.3 eV where the gap is wide or the complexes are separate, as in NaCl, LiF and Cs₂TiBr₆.", "The DFT code gives the quasiparticle levels, and our own scripts extrapolate them in plane waves and k-points and interpolate them onto a denser mesh of k-points."], "structure": {"cell": {"a": 4.205}, "sites": [["Mg", "3c", 0, 0.5, 0.5], ["N", "1b", 0.5, 0.5, 0.5], ["F", "3d", 0.5, 0, 0]], "relaxed_in": "r²SCAN", "starting_structure": "a measured one from the Crystallography Open Database"}, "values": {"band_gap_eV": 7.05, "gap_type": "direct", "valence_top_at": "Γ", "conduction_bottom_at": "Γ", "least_direct_gap_eV": 7.05, "numerical_error_eV": 0.06, "quasiparticle_weight_at_valence_top": 0.81, "quasiparticle_weight_at_conduction_bottom": 0.87, "gap_between_the_same_states_in_r²SCAN_eV": 4.47, "gap_between_the_same_states_with_bare_exchange_eV": 12.9}, "ground_state": {"method": "r²SCAN", "program": "dft", "energy_above_hull_meV_per_atom": 0, "band_gap_eV": 4.47, "magnetic_order": "none"}, "notes_on_the_results": {"notes": ["On 128 k-points, with the screening and the empty bands cut off at 100 eV, G₀W₀'s gap is an unconverged 6.63 eV. Extrapolating the mesh, from 32 and 128 points, changes that by −0.01 eV. Extrapolating the basis, by runs with harder PAW files and cutoffs of up to 400 eV on a coarser mesh, and by a remainder that is fitted to higher cutoffs in small cells, changes it by +0.44 eV. The numerical error is about ±0.06 eV, mostly from the basis."]}, "run_times": {"this_property": ["G₀W₀@r²SCAN quasiparticle energies with their ground state, 6 runs (7 atoms): from 6 s (32 k-points, 197 bands, 100 eV screening cutoff) to 37 s (2×2×2 k-mesh, 1,379 bands, 400 eV screening cutoff) on 4 vCPUs, summing to 84 s.", "r²SCAN single point with band energies (7 atoms, 128 k-points, bands at 10 k-points): 3 s on 4 vCPUs (Intel Xeon 6975P-C).", "Together these used 5.8 vCPU-minutes."]}}